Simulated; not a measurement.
{"formula": "RbCeCoS3", "space_group": "Cmcm", "property": "relaxed structure and formation energy", "method": {"name": "r²SCAN+rVV10", "program": "dft", "known_error": "On compounds with a large volume per atom in our tests, it missed measured formation enthalpies by 0.06 eV per atom and volumes by 1.7% on average. Its competing phases and elements may have used any of our builds. Put on one zero, their energies agreed within 0.13 meV per atom in nine of ten, but about one magnetic run in fifty ended in another state."}, "notes": ["A learned potential took the relaxation's first steps, and DFT finished it. No distortion of lower symmetry was looked for, except any that an order of spins or orbitals brings, so the crystal may be unstable against one.", "The hull is built from a list of measured and predicted phases of these elements, in the same method. Most of those were relaxed by a learned potential and then loosely by DFT, which in a few left the potential's cell as it was.", "In our tests the cohesive energies of 22 transition metals missed by 0.4 eV per atom on average, and a compound carries its elements' errors in proportion.", "A label such as S1 counts that element's sites, in the structure's order.", "Our list of phases has no other structure of this formula, so none was compared.", "r²SCAN leaves the 4f electron of trivalent Ce at the Fermi level, which can make an insulator a metal. A partly filled 4f shell has several states in r²SCAN, and a calculation can end in one that is up to 0.1 eV per atom above the lowest.", "Without a U, r²SCAN+rVV10 can turn an insulating sulfide or selenide with moments into a metal, as r²SCAN did GaV₄S₈ in our tests, though most such metals had no gap in HSE06 either.", "r²SCAN+rVV10 can give a metal moments that are too large, or that the real one lacks, and can choose the wrong order.", "The moment on Ce is the spin alone, without the orbital moment, which opposes the spin and is usually larger."], "caution": "Some of these results are doubtful; see the notes after them.", "structure": {"cell": {"a": 4.024, "b": 14.4, "c": 10.602}, "sites": [["Rb", "4c", 0, 0.2626, 0.25], ["Ce", "4a", 0, 0, 0], ["Co", "4c", 0, 0.5366, 0.25], ["S", "4c", 0, 0.9447, 0.25], ["S", "8f", 0, 0.3772, 0.5703]], "relaxed_in": "r²SCAN+rVV10", "before_relaxation": {"source": "a calculated one from the Alexandria database", "space_group": "Cmcm", "cell": {"a": 4, "b": 14.684, "c": 10.553}, "sites": [["Rb", "4c", 0, 0.2595, 0.25], ["Ce", "4a", 0, 0, 0], ["Co", "4c", 0, 0.5302, 0.25], ["S", "4c", 0, 0.9462, 0.25], ["S", "8f", 0, 0.3828, 0.5725]]}}, "values": {"formation_energy_eV_per_atom": -1.569, "energy_above_hull_meV_per_atom": 14, "cohesive_energy_eV_per_atom": 4.8, "band_gap_eV": 0.0, "states_at_fermi_level_per_eV_per_atom": 0.35, "unenhanced_sommerfeld_coefficient_mJ_per_K2_per_mol_of_atoms": 0.83, "density_g_per_cm3": 4.12, "volume_Å3_per_atom": 25.6, "magnetic_order": "ferrimagnetic", "kind_of_order_is_decided_in_this_method": false, "net_moment_μB_per_formula_unit": 2.0, "dimensions_of_bonding": 3, "is_polar": false, "nearest_neighbours_Å": {"Co–S": 2.27, "Ce–S": 2.77, "Rb–S": 3.31}, "neighbours": {"Rb": "8 S (2 at 3.31, 4 at 3.42 and 2 at 3.78 Å)", "Ce": "6 S (2 at 2.77 and 4 at 2.78 Å) and 4 Co at 3.37 Å [CeS₆ octahedron, angles 86 to 94°]", "Co": "4 S (2 at 2.27 and 2 at 2.41 Å) and 4 Ce at 3.37 Å [CoS₄ tetrahedron, angles 107 to 114°]", "S1": "2 Co at 2.41 Å (113° apart), 2 Ce at 2.77 Å and 2 Rb at 3.31 Å", "S2": "1 Co at 2.27 Å, 2 Ce at 2.78 Å and 3 Rb (2 at 3.42 and 1 at 3.78 Å)"}, "shortest_distances_of_other_pairs_Å": {"Rb–Co": 3.83}, "lowest_mixture_of_other_formulas": [{"formula": "RbCeS2", "space_group": "R-3m", "share_of_atoms": 0.667, "formation_energy_eV_per_atom": -2.128, "structure_is_from": "the Materials Project"}, {"formula": "CoS", "space_group": "F-43m", "share_of_atoms": 0.333, "formation_energy_eV_per_atom": -0.494, "structure_is_from": "our own calculations"}], "energy_above_that_mixture_meV_per_atom": 14}, "notes_on_the_results": {"notes": ["The states at the Fermi level are averaged over about 0.1 eV. Its bands overlap so little that this average may be what gives it most of them, so they and the Sommerfeld coefficient are only rough.", "Through its 6 S, Ce shares edges with 2 Ce and 4 Co, and corners with 2 Ce (Ce–S–Ce 147°). Through its 4 S, Co shares edges with 4 Ce, and corners with 2 Co (Co–S–Co 113°). That count leaves out Rb.", "The formation energy is relative to bcc Rb, fcc Ce, ferromagnetic fcc Co (lower in r²SCAN+rVV10 than its usual form) and orthorhombic S₈.", "The magnetic order is undecided, since the lowest states are too close to rank with confidence.", "Any gap is under 0.05 eV, as the valence and conduction bands touch or nearly do. They are at most 0.01 eV apart."]}, "run_times": {"relaxation_and_ground_state": ["The learned potential PET-OMat, first guess at the structure, which DFT may not use (12 atoms): 11 s on 4 vCPUs (Intel Xeon).", "r²SCAN+rVV10 single point (12 atoms, 48 k-points, spin-polarised): 5.9 min on 4 vCPUs (Intel Xeon).", "r²SCAN+rVV10 relaxation, 3 runs (spin-polarised): from 32 s (12 atoms, 144 k-points, 10 steps) to 43 s (24 atoms, 36 k-points, 6 steps) on 16 vCPUs, summing to 1.9 min.", "r²SCAN+rVV10 single point (12 atoms, 160 k-points, light settings): 37 s on 4 vCPUs (Intel Xeon).", "r²SCAN+rVV10 single point, 15 runs (spin-polarised): from 10 s (12 atoms, 160 k-points, light settings) to 98 s (24 atoms, 144 k-points) on 16 vCPUs, summing to 8.5 min.", "r²SCAN+rVV10 single point with band energies, 2 runs (12 atoms, 288 k-points, spin-polarised): 38 s (bands at 26 k-points) and 57 s (bands at 162 k-points) on 16 vCPUs (Intel Xeon).", "Together these used 3.7 vCPU-hours."]}}